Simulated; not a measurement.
{"formula": "Rh3PtGe4", "space_group": "Pm", "property": "relaxed structure and formation energy", "method": {"name": "r²SCAN", "program": "dft", "known_error": "On alloys and other crystals with few anions or none in our tests, it missed measured formation enthalpies by 0.05 eV per atom and volumes by 1.5% on average. Its competing phases and elements may have used any of our builds. Put on one zero, their energies agreed within 0.13 meV per atom in nine of ten, but about one magnetic run in fifty ended in another state."}, "notes": ["A learned potential took the relaxation's first steps, and DFT finished it. No distortion of lower symmetry was looked for, except any that an order of spins or orbitals brings, so the crystal may be unstable against one.", "The values with spin–orbit coupling rest on a further run, with no atom moved. All the others leave it out.", "The hull is built from a list of measured and predicted phases of these elements, in the same method. Most of those were relaxed by a learned potential and then loosely by DFT, which in a few left the potential's cell as it was.", "In our tests the cohesive energies of 22 transition metals missed by 0.4 eV per atom on average, and a compound carries its elements' errors in proportion.", "The states at the Fermi level are averaged over about 0.1 eV.", "A label such as Rh1 counts that element's sites, in the structure's order.", "The formation energy is relative to fcc Rh, fcc Pt and diamond Ge.", "Our list of phases has no other structure of this formula, so none was compared."], "values": {"formation_energy_eV_per_atom": -0.573, "energy_above_hull_meV_per_atom": 0, "cohesive_energy_eV_per_atom": 5.26, "band_gap_eV": 0.0, "states_at_fermi_level_per_eV_per_atom": 0.27, "unenhanced_sommerfeld_coefficient_mJ_per_K2_per_mol_of_atoms": 0.65, "density_g_per_cm3": 10.69, "volume_Å3_per_atom": 15.42, "magnetic_order": "none", "formation_energy_with_spin_orbit_eV_per_atom": -0.563, "band_gap_with_spin_orbit_eV": 0.0, "states_at_fermi_level_with_spin_orbit_per_eV_per_atom": 0.27, "dimensions_of_bonding": 3, "is_polar": true, "nearest_neighbours_Å": {"Rh–Ge": 2.44, "Pt–Ge": 2.49}, "neighbours": {"Rh1 and Rh3": "6 Ge at 2.47 to 2.61 Å, 2 Rh at 2.86 to 3.10 Å and 2 Pt at 2.85 to 3.11 Å", "Rh2": "6 Ge at 2.44 to 2.55 Å and 4 Rh (2 at 2.86 and 2 at 3.10 Å)", "Pt": "6 Ge (1 at 2.49, 2 at 2.52 and 3 at 2.63 Å) and 4 Rh (1 at 2.85, 1 at 2.88 and 2 at 3.11 Å)", "Ge1": "4 Rh (3 at 2.48 and 1 at 2.54 Å), 2 Pt at 2.63 Å and 2 Ge at 2.85 Å", "Ge2": "4 Rh (1 at 2.44, 1 at 2.55 and 2 at 2.58 Å), 2 Pt at 2.52 Å and 2 Ge at 2.94 Å", "Ge3": "5 Rh (1 at 2.47, 2 at 2.48 and 2 at 2.55 Å), 1 Pt at 2.63 Å and 2 Ge at 2.94 Å", "Ge4": "5 Rh (2 at 2.47, 2 at 2.59 and 1 at 2.61 Å), 1 Pt at 2.49 Å and 2 Ge at 2.85 Å"}, "shortest_distances_of_other_pairs_Å": {"Pt–Pt": 3.47}, "lowest_mixture_of_other_formulas": [{"formula": "RhGe", "space_group": "Pnma", "share_of_atoms": 0.5, "formation_energy_eV_per_atom": -0.558, "structure_is_from": "the Materials Project"}, {"formula": "RhPtGe2", "space_group": "P2_1/m", "share_of_atoms": 0.5, "formation_energy_eV_per_atom": -0.569, "structure_is_from": "OQMD"}], "energy_above_that_mixture_meV_per_atom": -9}, "structure": {"cell": {"a": 5.601, "b": 3.467, "c": 6.354, "beta": 90.26}, "sites": [["Rh", "1a", 0, 0, 0], ["Rh", "1a", 0.4993, 0, 0.9065], ["Rh", "1b", 0.5009, 0.5, 0.5023], ["Pt", "1b", 0.0025, 0.5, 0.4065], ["Ge", "1a", 0.3198, 0, 0.2723], ["Ge", "1a", 0.807, 0, 0.6364], ["Ge", "1b", 0.1966, 0.5, 0.7833], ["Ge", "1b", 0.6887, 0.5, 0.1274]], "relaxed_in": "r²SCAN", "before_relaxation": {"source": "a calculated one from the Open Quantum Materials Database", "space_group": "Pm", "cell": {"a": 5.663, "b": 3.443, "c": 6.456, "beta": 90.34}, "sites": [["Rh", "1a", 0, 0, 0], ["Rh", "1a", 0.4986, 0, 0.9073], ["Rh", "1b", 0.5055, 0.5, 0.503], ["Pt", "1b", 0.0065, 0.5, 0.4063], ["Ge", "1a", 0.3199, 0, 0.2698], ["Ge", "1a", 0.8086, 0, 0.6398], ["Ge", "1b", 0.1981, 0.5, 0.7792], ["Ge", "1b", 0.6919, 0.5, 0.1313]]}}, "notes_on_the_results": {"notes": ["The relaxed crystal is itself among the listed phases, one from OQMD.", "No lower state came from starting with parallel spins."]}, "run_times": {"relaxation_and_ground_state": ["The learned potential PET-MAD, first guess at the structure, which DFT may not use (8 atoms): 18 s on 4 vCPUs (AMD EPYC).", "r²SCAN single point, 4 runs (8 atoms): from 14 s (64 k-points, spin-polarised) to 33 s (240 k-points, spin-polarised, light settings) on 4 vCPUs (AMD EPYC), summing to 89 s.", "r²SCAN single point (8 atoms, 672 k-points): 16 s on 16 vCPUs (AMD EPYC).", "r²SCAN relaxation (8 atoms, 288 k-points, 6 steps): 22 s on 16 vCPUs (AMD EPYC).", "r²SCAN single point with band energies (8 atoms, 336 k-points, bands at 492 k-points): 20 s on 16 vCPUs (AMD EPYC).", "r²SCAN single point with density of states (8 atoms, 180 k-points, 1,440-point k-mesh for the density of states): 13 s on 16 vCPUs (AMD EPYC).", "r²SCAN+SOC single point with density of states (8 atoms, 180 k-points, 1,440-point k-mesh for the density of states): 79 s on 16 vCPUs (AMD EPYC).", "Together these used 47 vCPU-minutes."]}}